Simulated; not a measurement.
{"series": "Single H atoms in oxygen vacancies in amorphous In–Zn oxide (In:Zn = 2:1)", "what_changes": "the site, named by the metals about the O that was taken out", "about": "These values are gathered from the members' own records, and the series may have further members that aren't given here. A pair of members is compared in the methods that have both. The methods disagree on it if two put it in opposite orders, each by more than any stated margin, and it's otherwise too close to tell if one is within that margin. Signs are counted likewise. A percentage is null where the mean size is within the margin. Agreement between methods doesn't show that they're right.", "quantities": [{"quantity": "the level (+1/−1) from the conduction edge, in eV", "methods_and_checks": ["Plane-wave PAW DFT, in periodic amorphous cells of about 72 metal atoms that a learned potential quenched and r²SCAN relaxed. r²SCAN found the structures, and the hybrids are single points there. DD-PBE0 has 1/ε∞ of exact exchange, and HISS is a double range-separated hybrid. \"HSE06, relaxed\" is no single point, but has each structure converged again in HSE06. At each charge DFT relaxed starting structures about the site, and for a full shell that stayed there a learned potential proposed more. The lowest form at the site was taken, which needn't be the lowest in the cell. Where hops were searched, it then settled, step by step, into any lower minimum that it reaches with its electrons kept, either over less than 0.2 eV or, if that minimum is no hop away, by a way no higher than its lowest hop. Values are for the settled form unless they say otherwise. Only forms with the H on metal were searched, and a hydroxyl beside trapped electrons may lie lower. Further electrons count as the defect's if a metal within 4.2 Å of the H has a good share of them, so their trap may be a new bond beside it. Some starts at −1 moved metals or an O by 1 to 3 Å to make room for one, and how fast such a form arises is unknown. The learned potential followed up only the first round of those starts, and only where that gave a new or lower form. A formation energy has the Fermi level at the conduction edge, counts O from ½O₂ and H from ½H₂ at rest, and has Kumagai and Oba's correction for a charge's images. A level (q/q′) is the Fermi level at which those charges tie. Levels are counted from the same method's conduction edge in the perfect cell, with its atoms at rest, so a negative one is in the gap and a positive one in the band. A site that has no such form, as one that traps nothing, has no value. From each method's conduction edge, 29 levels lay on average 0.57 eV higher in r²SCAN than in the RPA with G₀W₀'s edge, and 0.40 higher in HSE06 (19 and 14% of G₀W₀'s gap). DD-PBE0's and HISS's differed from the RPA's by 2 and 5% of it (root mean squares), though their gaps are 17% wider. In a larger sample r²SCAN's offset from the RPA was about 60% greater in Ga₂O₃ than in In-rich films, and HSE06's 35% (from seven and eight levels), so both probably understate a fall in levels with Ga. Shallow forms may ionise in a larger cell, and are commonest in films with little Ga. We found no measured thermodynamic level or formation energy of this defect in an amorphous film, so those and their trends with composition are unchecked. In crystalline ZnO, r²SCAN makes H on an O site a shallow donor, as is observed. Five of hydrogen's harmonic wavenumbers in crystalline ZnO and In₂O₃ were 5.3% from measured ones in r²SCAN (root mean square, with the stretches' anharmonicity taken out), which just misses our bar of 5%. This defect's two were 8% low and 5% high. HSE06's gap of amorphous InGaZnO₄ is 21% under measured ones, and DD-PBE0's and HISS's are 8 to 9% over."], "members": [{"member": "cell 1, site 102 (In3)", "note": "Its trapped form is shallow in r²SCAN.", "r²SCAN": 1.41, "HSE06": 1.23, "DD-PBE0": 0.95, "HISS": 0.93}, {"member": "cell 1, site 108 (In2Zn2)", "note": "Its trapped form is shallow in r²SCAN.", "r²SCAN": 1.25, "HSE06": 1.17, "DD-PBE0": 0.88, "HISS": 0.99}, {"member": "cell 1, site 95 (In3)", "note": "Its trapped form is shallow in r²SCAN.", "r²SCAN": 0.85, "HSE06": 0.63, "DD-PBE0": 0.34, "HISS": 0.31, "HSE06, relaxed": 0.58}, {"member": "cell 2, site 156 (In3Zn)", "note": "Its trapped form is shallow in r²SCAN.", "r²SCAN": 1.52, "HSE06": 1.39, "DD-PBE0": 1.1, "HISS": 1.09, "HSE06, relaxed": 1.36}, {"member": "cell 2, site 166 (In3Zn)", "note": "Its trapped form is shallow in r²SCAN.", "r²SCAN": 0.98, "HSE06": 0.87, "DD-PBE0": 0.59, "HISS": 0.68, "HSE06, relaxed": 0.83}, {"member": "cell 2, site 93 (In4)", "note": "It traps nothing in r²SCAN."}, {"member": "cell 3, site 109 (In4)", "r²SCAN": 1.18, "HSE06": 1.05, "DD-PBE0": 0.76, "HISS": 0.81, "HSE06, relaxed": 1.0}, {"member": "cell 3, site 147 (In3Zn)", "note": "Its trapped form is shallow in r²SCAN.", "r²SCAN": 1.31, "HSE06": 1.15, "DD-PBE0": 0.87, "HISS": 0.91}, {"member": "cell 3, site 156 (In3Zn)", "note": "Its trapped form is shallow in r²SCAN.", "r²SCAN": 1.18, "HSE06": 0.98, "HISS": 0.64, "HSE06, relaxed": 0.94}, {"member": "cell 4, site 144 (In3Zn)", "note": "Its trapped form is shallow in r²SCAN.", "r²SCAN": 0.9, "HSE06": 0.77, "HISS": 0.56, "HSE06, relaxed": 0.72}, {"member": "cell 4, site 160 (In4Zn)", "r²SCAN": 1.28, "HSE06": 1.19, "DD-PBE0": 0.89, "HISS": 0.95, "HSE06, relaxed": 1.14}, {"member": "cell 4, site 82 (In2Zn2)", "note": "Its trapped form is shallow in r²SCAN.", "r²SCAN": 1.55, "HSE06": 1.48, "DD-PBE0": 1.19, "HISS": 1.26}, {"member": "cell 5, site 141 (In2Zn2)", "note": "Its trapped form is shallow in r²SCAN.", "r²SCAN": 1.34, "HSE06": 1.23, "DD-PBE0": 0.94, "HISS": 1.04, "HSE06, relaxed": 1.19}, {"member": "cell 5, site 150 (In3)", "note": "Its trapped form is shallow in r²SCAN.", "r²SCAN": 0.83, "HSE06": 0.63, "DD-PBE0": 0.34, "HISS": 0.28}, {"member": "cell 5, site 156 (In4)", "note": "Its trapped form is shallow in r²SCAN.", "r²SCAN": 1.18, "HSE06": 0.91, "DD-PBE0": 0.63, "HISS": 0.54}, {"member": "cell 6, site 154 (In3)", "note": "Its trapped form is shallow in r²SCAN.", "r²SCAN": 1.16, "HSE06": 0.98, "DD-PBE0": 0.7, "HISS": 0.71, "HSE06, relaxed": 0.94}, {"member": "cell 6, site 158 (In3)", "note": "Its trapped form is shallow in r²SCAN.", "r²SCAN": 1.06, "HSE06": 0.85, "DD-PBE0": 0.57, "HISS": 0.52, "HSE06, relaxed": 0.81}, {"member": "cell 6, site 77 (InZn2)", "note": "Its trapped form is shallow in r²SCAN.", "r²SCAN": 1.15, "HSE06": 0.93, "DD-PBE0": 0.65, "HISS": 0.6, "HSE06, relaxed": 0.9}, {"member": "cell 7, site 121 (In2Zn)", "r²SCAN": 0.96, "HSE06": 0.73, "DD-PBE0": 0.44, "HISS": 0.33, "HSE06, relaxed": 0.7}, {"member": "cell 7, site 147 (In3Zn)", "note": "Its trapped form is shallow in r²SCAN.", "r²SCAN": 1.2, "HSE06": 1.1, "DD-PBE0": 0.81, "HISS": 0.9, "HSE06, relaxed": 1.03}, {"member": "cell 7, site 78 (In3Zn)", "note": "Its trapped form is shallow in r²SCAN.", "r²SCAN": 1.4, "HSE06": 1.26, "DD-PBE0": 0.97, "HISS": 1.05, "HSE06, relaxed": 1.2}, {"member": "cell 8, site 105 (In4)", "note": "Its trapped form is shallow in r²SCAN.", "r²SCAN": 1.58, "HSE06": 1.5, "DD-PBE0": 1.21, "HISS": 1.33, "HSE06, relaxed": 1.44}, {"member": "cell 8, site 113 (In3Zn)", "note": "Its trapped form is shallow in r²SCAN.", "r²SCAN": 1.34, "HSE06": 1.21, "DD-PBE0": 0.92, "HISS": 0.98, "HSE06, relaxed": 1.18}, {"member": "cell 8, site 97 (In3)", "note": "Its trapped form is shallow in r²SCAN.", "r²SCAN": 1.37, "HSE06": 1.17, "DD-PBE0": 0.89, "HISS": 0.86, "HSE06, relaxed": 1.13}]}, {"quantity": "the level (+1/−1) from the conduction edge once each charge has made the most downhill of its lowest few hops, if any, in eV"}, {"quantity": "the formation energy at charge +1, in eV"}, {"quantity": "the formation energy at charge −1, in eV"}, {"quantity": "the energy of filling the same site's vacancy from H₂, from charge 0 to +1, for each H and with electrons at the conduction edge, in eV"}, {"quantity": "the energy of filling the same site's vacancy from H₂, from charge +2 to +1, for each H and with electrons at the conduction edge, in eV"}, {"quantity": "the barrier of the lowest hop found at charge +1 (H moves among the metals), in eV"}, {"quantity": "the barrier of the lowest hop found at charge +1 (from H on metal to a hydroxyl), in eV"}]}